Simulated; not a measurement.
{"property": "adsorption energy", "adsorbate": "SiH3Cl", "adsorbate_name": "chlorosilane", "adsorbate_formula": "H3ClSi", "surface": "Ru(0001), with a full layer of H in fcc hollows", "series": ["Adsorption of the chlorosilanes on Ru(0001), with a full layer of H in fcc hollows, changing the number of Cl", "Adsorption of SiH3Cl on Ru(0001), changing how the surface is ended"], "definition": "The energy of the slab with one adsorbate, less those of the relaxed clean slab and the free adsorbate, so that a negative one means binding. It has no zero-point, thermal or spin–orbit term.", "method": "Plane-wave PAW DFT, with a dipole correction and Gaussian smearing of 0.2 eV, extrapolated to none. r²SCAN+rVV10 relaxed the slabs at a cutoff of 570 eV with a shifted 2×2 mesh, and their energies are single points with a shifted 3×3 mesh. rev-vdW-DF2 and vdW-DF2 each relaxed the lowest structure and its references again, with no search of its own (so a looser form may be lower in it) and with the slab scaled to its own lattice, at 510 eV (570 for vdW-DF2). The free adsorbate is in a box, at Γ with 0.01 eV of smearing. The DFT code's cutoffs are the middle of a smooth edge, and its single points have its search for lower electronic states. The slab's runs have no spin.", "slab": "The slab was cut from the bulk crystal, with 4 atomic layers. The lowest 2 are held at the bulk's places. Its cell has 64 Ru and 16 H, and one adsorbate on one side, which is 0.99 per nm².", "search": "The learned potential PET-MAD with D3 and another learned potential proposed poses from 208 starts and 48 further moves. DFT took a few steps in 10 trials, and went on to relax 4. The search was for the whole molecule, and didn't look for its reactions, whose products may lie much lower. Starts were put in contact, so a barrier may lie between the gas and a structure here.", "known_errors": "This sort of face wasn't checked against measurements. On others r²SCAN+rVV10 mostly bound small adsorbates too strongly, with mean errors of 23% for atoms, radicals and CO on bare metals, 31% for other molecules there and 41% on bare conducting compounds. Against the RPA on its own structures, on Cu, Ru, Mo and TiN, r²SCAN+rVV10 bound molecules more strongly by 0.42 eV on average (44%, in 38 cases), and atoms and radicals by 0.45 eV (12%, in 17). rev-vdW-DF2 did so by 21% and 13%. In 70 random cases, two searches that were at least as thorough as this one differed by over 0.05 eV in five (by up to 1.2 eV, or about 50%), and in a sixth only one of them found a minimum with the molecule whole. So a lower structure is missed in a few per cent or more. In 25 cases, 1.3 to 2 times the area moved the energy by 0.02 eV on average (1%), and 0.19 at most. On ten metallic faces two more held layers moved CO's and O's energies by 0.06 eV on average (2%), and by 0.13 at most.", "adsorption_energy_eV": {"r²SCAN+rVV10": -0.31, "rev-vdW-DF2": -0.27, "vdW-DF2": -0.27}, "agreement": "The 3 functionals agree on the sign. They span 0.04 eV, or 13% of r²SCAN+rVV10's value.", "in_r²SCAN+rVV10": {"geometry": {"about": "A bond here is a distance within 0.4 Å of the sum of two covalent radii, or 0.3 Å with H.", "binding": "No atom of it is within bonding distance of the surface, and it has no ordinary hydrogen bond.", "pair_that_comes_nearest_to_a_bond_ang": {"adsorbate Cl to surface Ru": 3.84}, "height_of_its_lowest_Cl_over_the_outermost_Ru_ang": 3.83, "its_most_changed_bonds_free_and_adsorbed_ang": {"Si–Cl": [[2.053, 2.058]], "Si–H": [[1.477, 1.479], [1.477, 1.479], [1.477, 1.478]]}, "largest_move_in_the_slab_but_for_H_ang": {"Ru": 0.0}, "shortest_distance_to_its_periodic_images_ang": 7.95}, "parts_of_the_energy_eV": {"straining_the_slab": 0.0, "straining_the_adsorbate": 0.0, "joining_the_two_in_those_shapes": -0.31}, "rVV10's_term_within_the_whole_eV": -0.23, "bader_charges_e": {"net_on_the_adsorbate's_atoms": -0.01}, "dipole_of_the_free_adsorbate_debye": 1.23, "work_function_clean_and_covered_eV": [5.08, 4.96], "d_band_centre_of_the_clean_site_from_the_fermi_level_eV": {"Ru": -1.82}, "vibrations": {"about": "Harmonic and unscaled. The slab is fixed. Modes against the surface are rough, and those under 100 cm⁻¹ aren't listed.", "free_per_cm": [2257, 2256, 2244, 952, 952, 946, 660, 660, 545], "adsorbed_per_cm": [2251, 2245, 2232, 945, 936, 932, 654, 652, 535, 144], "change_of_zero_point_energy_on_adsorption_eV": 0.01}, "structure": {"about": "In Å, from the slab's nearest atom, with z along the outward normal.", "cell_ang": [[10.788, 0.0, 0.0], [-5.394, 9.343, 0.0], [0.0, 0.0, 24.0]], "adsorbate": ["Si 1.09 -0.64 3.05", "H 0.85 -0.49 4.50", "H 1.23 0.69 2.41", "H 0.01 -1.41 2.41", "Cl 2.86 -1.67 2.80"], "nearest_atoms_of_the_slab": ["H 0.00 0.00 0.00", "H 2.71 0.01 0.01", "H 1.35 -2.35 0.01", "H -1.35 -2.34 0.01", "H 1.35 2.34 0.01", "H 4.07 -2.35 0.00", "Ru 0.00 -1.56 -1.03", "Ru 1.35 0.78 -1.03", "Ru 2.70 -1.56 -1.03", "H -2.69 0.00 0.01", "H -1.34 2.33 0.01"]}}, "as_the_other_functionals_relaxed_it": {"rev-vdW-DF2": {"lattice_longer_by_percent": 0.5, "distance_from_its_Cl_to_Ru_ang": 3.91}, "vdW-DF2": {"lattice_longer_by_percent": 3.6, "distance_from_its_Cl_to_Ru_ang": 4.03}}, "orbital_levels_from_the_vacuum_eV": {"about": "An empty level within 1.2 eV of the vacuum is left out.", "r²SCAN+rVV10": {"free_adsorbate": {"highest_filled": -8.0}}}, "runs_below": "They are those on the slab with its adsorbate, and any that ran out of memory. The references' had like inputs, and are left out with their warnings. The first steps were stopped after six on purpose, which the DFT code can call a failure.", "run_times": ["relaxations with a learned potential, and not DFT (85 atoms): 13 s on one shared H100.", "search for poses with the learned potential PET-MAD-S 1.6.0 and D3 (85 atoms): 804 s on 16 vCPUs (AMD EPYC).", "r²SCAN+rVV10 first steps from several poses in the DFT code, 3 runs (85 atoms): 644 to 1,250 s each on 8 vCPUs (AMD EPYC, Intel Xeon).", "r²SCAN+rVV10 relaxation, 4 runs (85 atoms): 59 to 625 s each on 8 vCPUs (AMD EPYC, Intel Xeon).", "r²SCAN+rVV10 forces at displaced structures, for vibrations, in the DFT code (85 atoms): 1,749 s on 8 vCPUs (AMD EPYC).", "r²SCAN+rVV10 single point, 3 runs (85 atoms): 566 to 930 s each on 8 vCPUs (Intel Xeon).", "rev-vdW-DF2 relaxation (85 atoms): 111 s on 8 vCPUs (AMD EPYC).", "rev-vdW-DF2 single point (85 atoms): 97 s on 8 vCPUs (AMD EPYC).", "vdW-DF2 relaxation (85 atoms): 365 s on 8 vCPUs (AMD EPYC).", "vdW-DF2 single point (85 atoms): 73 s on 8 vCPUs (AMD EPYC)."]}